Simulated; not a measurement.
{"formula": "Fe6ZnGe6", "space_group": "P6/mmm", "property": "electric field gradients and quadrupole couplings", "method": {"name": "r²SCAN", "program": "dft", "known_error": "In our tests on 74 crystals, none a known magnet or with a U, 83 quadrupole couplings lay typically 10% from the measured ones, but small ones can be far off, and in four salts with nearly degenerate d orbitals Fe's Mössbauer splittings were mostly 1.6 to 3 times too large."}, "notes": ["The gradients are for atoms at rest. Vzz is the tensor's principal value of largest size. A coupling is the size of eQVzz/h, for the isotope's tabulated quadrupole moment Q (Stone, IAEA, INDC(NDS)-0833, 2021). A site's number counts its element's sites in the structure's order.", "The gradients are those of the magnetic state, whose order, uneven filling of the orbitals or slight distortion can give a site a gradient or an asymmetry that the structure's symmetry forbids. Where it makes a site's atoms differ, the largest is given. An NQR line leaves out the hyperfine field of that order, which would split it.", "The remaining notes are on the crystal's structure and ground state.", "r²SCAN puts the magnetic metals Cr, Fe and Co too low in energy beside many of their compounds, so one that has been made can seem unstable, most of all where that element is among its competing phases.", "r²SCAN can give a metal moments that are too large, or that the real one lacks, and can choose the wrong order."], "caution": "Some of these results are doubtful; see the notes after them.", "values": {"sites": {"Fe": {"Vzz_1e21_V_per_m2": -4.5, "asymmetry": 0.07}, "Zn": {"Vzz_1e21_V_per_m2": -2.61, "asymmetry": 0.0, "Vzz_axis": "along c (towards a neighbouring Ge)", "isotope": "67Zn", "quadrupole_coupling_size_MHz": 7.69, "highest_NQR_line_MHz": 2.31}, "Ge1": {"Vzz_1e21_V_per_m2": -16.2, "asymmetry": 0.0, "isotope": "73Ge", "quadrupole_coupling_size_MHz": 76.8, "highest_NQR_line_MHz": 12.8}, "Ge2": {"Vzz_1e21_V_per_m2": -14.6, "asymmetry": 0.0, "isotope": "73Ge", "quadrupole_coupling_size_MHz": 69.4, "highest_NQR_line_MHz": 11.6}, "Ge3": {"Vzz_1e21_V_per_m2": 5.14, "asymmetry": 0.0, "isotope": "73Ge", "quadrupole_coupling_size_MHz": 24.4, "highest_NQR_line_MHz": 4.06}}}, "structure": {"cell": {"a": 5.078, "c": 8.081}, "sites": [["Fe", "6i", 0.5, 0, 0.2497], ["Zn", "1a", 0, 0, 0], ["Ge", "2c", "1/3", "2/3", 0], ["Ge", "2d", "1/3", "2/3", 0.5], ["Ge", "2e", 0, 0, 0.3266]], "relaxed_in": "r²SCAN", "starting_structure": "a guess, made by putting other elements into another crystal's structure, and relaxing or resizing it with learned potentials"}, "ground_state": {"method": "r²SCAN", "program": "dft", "energy_above_hull_meV_per_atom": 96, "magnetic_order": "antiferromagnetic"}, "notes_on_the_results": {"notes": ["At Fe, Ge1, Ge2 and Ge3, a coarser mesh of k-points may change the gradient by up to a quarter, or by 0.04 × 10²¹ V/m² where it is small."]}, "run_times": {"this_property": ["r²SCAN single point with electric field gradients, 2 runs (13 atoms, spin-polarised): 48 s (600 k-points) and 73 s (1,352 k-points) on 16 vCPUs (Intel Xeon)."]}}